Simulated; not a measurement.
{"formula": "Cd5OS4", "space_group": "I-4m2", "property": "point defect", "of": {"defect": "N on S's site", "site": ["S", "4f", 0, 0.5, 0.6627]}, "method": {"name": "HSE06 supercell at one k-point, with the atoms held where r²SCAN left them after a search in PBEsol, and corrected for its size", "program": "VASP 6.6.1, with our DFT code for the band gap and the permittivities, our DFT code for the step to the valence-band top, and pydefect 0.10.1 for the correction", "known_error": "Only two deep acceptors' levels were checked, which were 0.06 and 0.13 eV deeper than measured. Any check of this hybrid's levels against measurement, here or in the notes, used r²SCAN's step from the supercell's highest filled level to the valence-band top. None was repeated with the hybrid's own step, which is used here. That step is calculated in our DFT code, and is taken to be the same in VASP."}, "notes": ["Only the nearest neighbours are listed, so longer bonds may be left out.", "The remaining notes are on the crystal's structure and ground state.", "The gap of an oxide of Zn, Cd, In or tetravalent Sn in r²SCAN is often half the real one."], "values": {"host_band_gap_eV": 1.74, "stable_charges": null, "transition_levels": [{"charges": "0/-1", "above_valence_band_eV": 0.75, "below_conduction_band_eV": 0.99}]}, "structure": {"cell": {"a": 4.093, "c": 27.639}, "sites": [["Cd", "2a", 0, 0, 0], ["Cd", "4e", 0, 0, 0.2165], ["Cd", "4e", 0, 0, 0.3913], ["O", "2c", 0, 0.5, 0.25], ["S", "4f", 0, 0.5, 0.0543], ["S", "4f", 0, 0.5, 0.6627]], "relaxed_in": "r²SCAN", "starting_structure": "a calculated one, made by putting other elements into a structure from the Materials Project or the Crystallography Open Database and relaxing it with the learned potential PET-OMat"}, "ground_state": {"method": "r²SCAN", "program": "our DFT code", "energy_above_hull_meV_per_atom": 48, "magnetic_order": "none"}, "notes_on_the_results": {"notes": ["Charges from +1 to −1 were calculated, in a supercell of 90 atoms whose images lie 12.3 Å apart. There, at one mean-value k-point, away from Γ, VASP relaxed ten defect structures with PBEsol, and then, with r²SCAN, the best at each charge that the defect held. A relaxation stops, often at its first step in the second functional, once it is predicted to gain under 4 meV more in the first or 8 meV in the second, and that gain is counted. One that runs out of steps may have up to 50 meV left. The size correction (after Kumagai and Oba) uses a static permittivity of 9.7 to 10.2 by axis. Of two sites it is on the one that is lowest at a charge of −1, by 0.05 eV in PBEsol. Its other charges were started only there, and on another site its levels may differ.", "VASP then ran HSE06 on two of the defect's structures and on the perfect cell, with the atoms held. Those are the states that were stable in r²SCAN or might become so, and the hybrid hasn't tested any other charge. The valence-band top is the perfect cell's highest level, moved by HSE06's own step from its k-point to the true top, and the gap of 1.7 eV is HSE06's by our DFT code. The step from the perfect cell's highest filled level to the valence-band top is 0.10 eV, by two HSE06 runs in our DFT code on r²SCAN's structures: the perfect supercell at its one k-point, and the crystal's own cell on a k-mesh. Having only one k-point shifts that level, usually downwards through the exact exchange, and counting the step from it cancels that error.", "The level (0/−1) lies 0.75 eV above the valence-band top and 0.99 eV below the conduction-band bottom.", "Counting from the valence-band top, the study from r²SCAN's energies, in the same gap, has (0/−1) at 0.81 eV.", "At a charge of −1, it has 4 Cd at 2.17 Å, where S had 4 Cd at 2.53 Å. At a charge of 0, with one unpaired electron and 72% of the atoms' spin on one N, it has 4 Cd at 2.21 to 2.31 Å, where S had 4 Cd at 2.53 Å.", "With two or more holes, this defect may have a lower structure than the search found, since the atoms around it can then bond or move in more ways than were tried. So the values that this is likeliest to change aren't given, and the others are for the structures that were found."]}, "run_times": {"this_property": ["Our DFT code, r²SCAN single point (10 atoms, 49 k-points): 9 s on 4 vCPUs (AMD EPYC).", "Our DFT code, HSE06 single point with band energies (10 atoms, 81 k-points, bands at 1 k-point): 65 s on 16 vCPUs (AMD EPYC).", "Our DFT code, r²SCAN single point with band energies (10 atoms, 147 k-points, bands at 4 k-points): 14 s on 4 vCPUs (AMD EPYC).", "Our DFT code, r²SCAN DFPT Γ-point phonons, permittivity and Born charges with their ground state (10 atoms, 128 k-points, further k-points of its own for the field's response): 92 s on 16 vCPUs (AMD EPYC).", "pydefect, finite-size charge corrections, 12 runs: 2 to 3 s each on 4 vCPUs (AMD EPYC), summing to 33 s.", "Our DFT code, HSE06 single point of the perfect supercell for the step to the valence-band top (90 atoms, 1 k-point): 2.4 min on 16 vCPUs (Intel Xeon).", "Our DFT code, HSE06 single point with band edges for the step to the valence-band top (10 atoms, 72 k-points): 71 s on 16 vCPUs (Intel Xeon).", "Its runs, timed or not, include those on the perfect crystal, and the semilocal search for the defect's structures."]}}